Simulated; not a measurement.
{"formula": "Ag2Au9Al4", "space_group": "P-3m1", "property": "orbital make-up of the electronic states", "method": {"name": "r²SCAN, with Löwdin's projections of the states", "program": "our DFT code", "known_error": "In our tests on 61 crystals, our DFT code and VASP agreed within 0.05 eV on a centre and 1 point on a share nine times in ten, but another choice of orbitals often changes a share by 10 to 60% of itself, and typically moves a centre by 0.1 eV, or by 0.3 for an early metal's d and 0.7 for a metal's p."}, "notes": ["Our DFT code projects the states on free atoms' orbitals, made orthogonal by Löwdin's method, and our own script averages over energy, so counts and shares are approximate.", "A shell's centre is the mean energy of the middle 80% of its filled states, over all its element's atoms, and its marks are the means around their 10% and 90% points. Its count includes its share of the bonds, so a formally empty shell has one too.", "Energies are from the Fermi level, and states are counted down to −12 eV, or −17 for Al 3p. A shell may have gaps between its marks, so its centre is a mean and needn't be a level. Weight in a distant band can pull a mark far out, and the centre too.", "Densities of states are of both spins, and are converged to about 5%, except beside narrow peaks and in dips. Those at the Fermi level are averaged over about 0.1 eV, so beside a steep edge they take in its tail.", "These states are calculated without spin–orbit coupling, which would split Au 5d."], "caution": "Some of these results are doubtful; see the notes after them.", "values": {"filled_shells": {"Ag 4d": {"electrons_per_atom": 9.8, "centre_eV": -4.63, "lower_mark_eV": -6.3, "upper_mark_eV": -3.4}, "Au 5d": {"electrons_per_atom": 9.7, "centre_eV": -5.17, "lower_mark_eV": -6.9, "upper_mark_eV": -3.3}, "Al 3p": {"electrons_per_atom": 2.5, "centre_eV": -4.16, "lower_mark_eV": -7.7, "upper_mark_eV": -0.6}}, "states_at_the_fermi_level_per_eV_per_atom": 0.26, "mean_states_per_eV_per_atom_in_ranges_from_the_fermi_level": {"−1.5 to 0 eV": 0.3, "−0.3 to 0 eV": 0.29, "0 to 0.3 eV": 0.26, "0 to 1.5 eV": 0.29}, "shares_at_the_fermi_level_percent": {"Al 3p": 40, "Au 5d": 18, "Ag 4d": 2, "the rest": 40}, "states_at_the_fermi_level_per_eV_per_atom_of_its_element": {"Ag 4d": 0.048, "Au 5d": 0.077, "Al 3p": 0.39}}, "structure": {"cell": {"a": 4.359, "c": 16.132}, "sites": [["Ag", "2d", "1/3", "2/3", 0.2677], ["Au", "1a", 0, 0, 0], ["Au", "2c", 0, 0, 0.1789], ["Au", "2c", 0, 0, 0.354], ["Au", "2d", "1/3", "2/3", 0.0826], ["Au", "2d", "1/3", "2/3", 0.4515], ["Al", "2d", "1/3", "2/3", 0.6119], ["Al", "2d", "1/3", "2/3", 0.8812]], "relaxed_in": "r²SCAN", "starting_structure": "a calculated one from the Alexandria database"}, "ground_state": {"method": "r²SCAN", "program": "our DFT code", "energy_above_hull_meV_per_atom": 81, "magnetic_order": "none"}, "notes_on_the_results": {"notes": ["Within 1.5 eV of the Fermi level the density of states, per eV and atom and averaged over about 0.1 eV, is highest (0.34) at +0.55 eV. Within 1.5 eV of the Fermi level it is lowest (0.22) at the upper end of that range.", "The rest of the states lies in shells that aren't named, such as most elements' outer s, or in no orbital, as between the atoms. At the Fermi level it is so large that the named shells are a poor description. Most metals' empty p shells aren't projected on, so their neighbours' counts and shares take in part of that weight."]}, "run_times": {"this_property": ["Our DFT code, r²SCAN single point with density of states (15 atoms, 300 k-points, 1,156-point k-mesh for the density of states): 24 s on 16 vCPUs (AMD EPYC)."]}}